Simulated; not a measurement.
{"formula": "VMnB", "space_group": "P-62m", "property": "relaxed structure and formation energy", "method": {"name": "r²SCAN", "program": "dft", "known_error": "On alloys and other crystals with few anions or none in our tests, it missed measured formation enthalpies by 0.05 eV per atom and volumes by 1.5% on average. Its competing phases and elements may have used one too. Put on one zero, their energies agreed within 0.13 meV per atom in nine of ten, but about one magnetic run in fifty ended in another state."}, "notes": ["A learned potential took the relaxation's first steps, and DFT finished it. No distortion of lower symmetry was looked for, except any that an order of spins or orbitals brings, so the crystal may be unstable against one.", "The hull is built from a list of measured and predicted phases of these elements, in the same method. Most of those were relaxed by a learned potential and then loosely by DFT, which in a few left the potential's cell as it was.", "In our tests the cohesive energies of 22 transition metals missed by 0.4 eV per atom on average, and a compound carries its elements' errors in proportion.", "The states at the Fermi level are averaged over about 0.1 eV.", "A label such as B1 counts that element's sites, in the structure's order.", "The formation energy is relative to bcc V, antiferromagnetic δ-Mn (lower in r²SCAN than its usual form) and α-rhombohedral B.", "Our list of phases has no other structure of this formula, so none was compared."], "values": {"formation_energy_eV_per_atom": -0.542, "energy_above_hull_meV_per_atom": 69, "cohesive_energy_eV_per_atom": 5.24, "band_gap_eV": 0.0, "states_at_fermi_level_per_eV_per_atom": 0.28, "unenhanced_sommerfeld_coefficient_mJ_per_K2_per_mol_of_atoms": 0.67, "density_g_per_cm3": 6.85, "volume_Å3_per_atom": 9.42, "magnetic_order": "none", "dimensions_of_bonding": 3, "is_polar": false, "nearest_neighbours_Å": {"Mn–B": 2.06, "V–B": 2.28}, "neighbours": {"V": "5 B (4 at 2.28 and 1 at 2.39 Å), 6 Mn (2 at 2.43 and 4 at 2.54 Å) and 6 V (2 at 2.87 and 4 at 3.06 Å)", "Mn": "4 B (2 at 2.06 and 2 at 2.22 Å), 6 V (2 at 2.43 and 4 at 2.54 Å) and 4 Mn (2 at 2.57 and 2 at 2.87 Å)", "B1": "6 Mn at 2.06 Å and 3 V at 2.39 Å [BMn₆V₃ tricapped trigonal prism]", "B2": "3 Mn at 2.22 Å and 6 V at 2.28 Å"}, "lowest_mixture_of_other_formulas": [{"formula": "VB", "space_group": "Cmcm", "share_of_atoms": 0.667, "formation_energy_eV_per_atom": -0.917, "structure_is_from": "the Materials Project"}, {"formula": "Mn", "share_of_atoms": 0.333}], "energy_above_that_mixture_meV_per_atom": 69}, "structure": {"cell": {"a": 5.844, "c": 2.867}, "sites": [["V", "3f", 0.4098, 0, 0], ["Mn", "3g", 0.7459, 0, 0.5], ["B", "1a", 0, 0, 0], ["B", "2d", "1/3", "2/3", 0.5]], "relaxed_in": "r²SCAN", "before_relaxation": {"source": "a calculated one from the Open Quantum Materials Database", "space_group": "P-62m", "cell": {"a": 5.865, "c": 2.876}, "sites": [["V", "3f", 0.4109, 0, 0], ["Mn", "3g", 0.7462, 0, 0.5], ["B", "1a", 0, 0, 0], ["B", "2d", "1/3", "2/3", 0.5]]}}, "notes_on_the_results": {"notes": ["The relaxed crystal is itself among the listed phases, one from OQMD.", "No lower state came from starting with parallel or opposed spins. The first, coarse run had moments, which died in the relaxation."]}, "run_times": {"relaxation_and_ground_state": ["The learned potential PET-OMat, first guess at the structure, which DFT may not use (9 atoms): 10 s on 4 vCPUs (Intel Xeon).", "r²SCAN single point, 7 runs: from 12 s (9 atoms, 432 k-points, light settings) to 42 s (18 atoms, 6×6×6 k-mesh, spin-polarised, light settings) on 4 vCPUs (AMD EPYC), summing to 2.9 min.", "r²SCAN single point, 7 runs (18 atoms, spin-polarised, light settings): from 20 s (6×6×6 k-mesh) to 29 s (216 k-points) on 16 vCPUs (AMD EPYC), summing to 2.8 min.", "r²SCAN relaxation, 6 runs (spin-polarised): from 23 s (9 atoms, 637 k-points, 7 steps) to 44 s (18 atoms, 200 k-points, 7 steps) on 16 vCPUs (AMD EPYC), summing to 3.2 min.", "r²SCAN single point, 2 runs (9 atoms, 432 k-points, spin-polarised, light settings): 61 s to 4.8 min each on 4 vCPUs (AMD EPYC).", "r²SCAN single point, 2 runs (18 atoms, spin-polarised, light settings): 65 s (216 k-points) and 3.7 min (6×6×6 k-mesh) on 16 vCPUs (AMD EPYC).", "r²SCAN single point with band energies (9 atoms, 686 k-points, bands at 216 k-points): 32 s on 4 vCPUs (AMD EPYC).", "Together these used 3.5 vCPU-hours."]}}